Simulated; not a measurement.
{"formula": "Ti6Ni5Ga", "space_group": "P-1", "property": "magnetic moments under pressure", "method": {"name": "r²SCAN, from cells of slightly less and more volume with the shape and atoms relaxed, at 0 K", "program": "dft", "known_error": "In our tests of r²SCAN on three strongly magnetic metals, the net moment's fall with pressure was within 12% of the measured one in two of them, but three times too small in YFe₂, and in 29 crystals whose d ln m/d ln V was 1 or more, another meta-GGA found no magnetic order in half, and typically differed by a factor of two in the rest."}, "notes": ["The remaining notes are on the crystal's structure and ground state.", "r²SCAN can give a metal moments that are too large, or that the real one lacks, and can choose the wrong order."], "caution": "The crystal's structure or ground state is in some doubt; see the notes after the results.", "values": {"log_moment_slope_with_log_volume": 1.91, "hydrostatic_bulk_modulus_GPa": 156}, "structure": {"cell": {"a": 4.297, "b": 6.296, "c": 7.16, "alpha": 115.55, "beta": 106.47, "gamma": 91.08}, "sites": [["Ti", "2i", 0.1341, 0.3987, 0.335], ["Ti", "2i", 0.1781, 0.928, 0.367], ["Ti", "2i", 0.4721, 0.2164, 0.9563], ["Ni", "1a", 0, 0, 0], ["Ni", "2i", 0.3994, 0.7992, 0.6771], ["Ni", "2i", 0.4011, 0.3926, 0.6931], ["Ga", "1c", 0, 0.5, 0]], "relaxed_in": "r²SCAN", "starting_structure": "a calculated one from the Alexandria database"}, "ground_state": {"method": "r²SCAN", "program": "dft", "energy_above_hull_meV_per_atom": 40, "magnetic_order": "ferromagnetic", "kind_of_order_is_decided_in_this_method": false}, "notes_on_the_results": {"notes": ["With 2% less and more volume (steps of 0.02 in ln V), and the shape and atoms relaxed, in the same magnetic order, the pressure changes by +3.26 and −2.98 GPa, which is a bulk modulus of 156 GPa. Each 1% of volume changes a by 0.35%, b by 0.32% and c by 0.35%, and the angles too.", "The integral of the spin density's size, which is 0.25 μB per atom, changes by −3.78% when squeezed and by +3.88% when stretched, so d ln m/d ln V is 1.91. The net moment changes by −0.083 and +0.085 μB per formula unit.", "The remaining notes are on the crystal's structure and ground state.", "The magnetic order is undecided, since the lowest states are too close to rank with confidence."]}, "run_times": {"this_property": ["r²SCAN relaxation in a fixed cell, 9 runs (12 atoms, 560 k-points, spin-polarised): from 70 s (2 steps) to 2.9 min (4 steps) on 16 vCPUs (AMD EPYC), summing to 18 min."]}}